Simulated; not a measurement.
{"formula": "MgNbAu2", "space_group": "P4/mmm", "property": "Mössbauer parameters", "of": {"nucleus": "197Au"}, "method": {"name": "r²SCAN", "program": "dft", "known_error": "Those of linear gold(I) were 11 to 38% too small, and those of square-planar gold(III) up to 1.9 mm/s off, most of all where the measured one is near zero."}, "notes": ["Spin–orbit coupling is left out, which can move the gradients at and beside Au. In our tests it moved some heavy elements' by next to nothing, and Bi's in Bi₂Se₃ by over half.", "The line was fitted to shifts from −1.47 to +2.45 mm/s, so one outside that range may be further off."], "structure": {"cell": {"a": 2.994, "c": 7.752}, "sites": [["Mg", "1a", 0, 0, 0], ["Nb", "1b", 0, 0, 0.5], ["Au", "2h", 0.5, 0.5, 0.2454]], "relaxed_in": "r²SCAN", "starting_structure": "a calculated one from the Alexandria database"}, "values": {"sites": {"Au": {"isomer_shift_mm_per_s": null, "quadrupole_splitting_mm_per_s": -0.24, "Vzz_1e21_V_per_m2": -2.25, "asymmetry": 0, "Vzz_axis": "along c"}}}, "ground_state": {"method": "r²SCAN", "program": "dft", "energy_above_hull_meV_per_atom": 77, "magnetic_order": "none"}, "notes_on_the_results": {"notes": ["The parameters are for atoms at rest. Velocities are for the γ ray of 77.3 keV. The splitting has the sign of eQVzz, for the ground level's tabulated quadrupole moment Q of +547 mb (Stone, IAEA, INDC(NDS)-0833, 2021).", "At Au the isomer shift comes out as +3.97 mm/s.", "At Au, a coarser mesh of k-points changes the quadrupole splitting by 0.01 mm/s.", "By Löwdin's projections in the DFT code, Au's d orbitals hold 9.67 electrons, and dxy + dx²−y² − (dxz + dyz)/2 − dz² is +0.02, with z along the axis of Vzz. These counts move charge from anions to cations, so they compare only between sites with like neighbours, and to about 0.03 electron. A positive imbalance makes Vzz more positive, but uneven p orbitals, which aren't counted, often outweigh it.", "The isomer shift is against a source in Pt, from the density at the nucleus by a straight line that is fitted to the measured shifts of 12 sites. It misses those by nearly a fifth of their range, so the shift isn't given as a value."]}, "run_times": {"this_property": ["r²SCAN single point with electric field gradients (4 atoms, 14,580 k-points): 1.9 min on 4 vCPUs (Intel Xeon).", "r²SCAN single point with electric field gradients on a coarser k-mesh as a check (4 atoms, 5,488 k-points): 14 s on 4 vCPUs (AMD EPYC).", "r²SCAN single point (4 atoms, 2,904 k-points): 35 s on 4 vCPUs (Intel Xeon).", "Together these used 11 vCPU-minutes."]}}